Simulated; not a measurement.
{"formula": "Rb3K3CrBr8", "space_group": "C2/m", "property": "magnetic ground state among collinear orders", "method": {"name": "r²SCAN+U+rVV10 (U = 1 eV on Cr)", "program": "dft", "known_error": "On oxides and halides with a U in our tests, it told rightly whether a magnet has a net moment or is an antiferromagnet in 158 of 184, missed measured ordered moments by 0.3 μB on average, and gave an order to 10 of 11 that really have none. Its competing phases and elements may have used any of our builds. Put on one zero, their energies agreed within 0.13 meV per atom in nine of ten, but about one magnetic run in fifty ended in another state."}, "notes": ["The moments are spins alone, and a site's is that within a sphere whose radius is about 0.4 of its atom's shortest bond.", "In our tests on five chlorides and bromides, the gap in r²SCAN with a U was up to 1.5 eV too narrow.", "With a U, an order of the d orbitals can distort a crystal far more than it really does."], "caution": "Some of these results are doubtful; see the notes after them.", "structure": {"cell": {"a": 15.997, "b": 9.189, "c": 9.427, "beta": 124.42}, "sites": [["Rb", "2a", 0, 0, 0], ["Rb", "4e", 0.25, 0.25, 0], ["K", "2d", 0, 0.5, 0.5], ["K", "4f", 0.25, 0.25, 0.5], ["Cr", "2c", 0, 0, 0.5], ["Br", "4i", 0.2329, 0, 0.7242], ["Br", "4i", 0.2549, 0, 0.264], ["Br", "8j", 0.0033, 0.2011, 0.3086]], "relaxed_in": "r²SCAN+U+rVV10 (U = 1 eV on Cr)", "starting_structure": "a calculated one from the Alexandria database"}, "values": {"magnetic_order": "ferromagnetic", "kind_of_order_is_decided_in_this_method": false, "net_moment_μB_per_formula_unit": 4.0, "magnetisation_T": 0.082, "site_moments_μB": {"Cr": 3.62}, "list_of_orders": [{"order": "parallel spins", "energy_meV_per_magnetic_atom": 0}, {"order": "spins opposed in none of the Cr–Cr pairs at 9.19 Å, none at 9.22 Å and all at 9.42 Å", "energy_meV_per_magnetic_atom": 0.1}, {"order": "spins opposed in all of the Cr–Cr pairs at 9.19 Å, half at 9.22 Å and half at 9.42 Å", "energy_meV_per_magnetic_atom": 0.1}, {"order": "spins opposed in none of the Cr–Cr pairs at 9.19 Å, all at 9.22 Å and none at 9.42 Å", "energy_meV_per_magnetic_atom": 0.1}]}, "ground_state": {"method": "r²SCAN+U+rVV10", "program": "dft", "energy_above_hull_meV_per_atom": 40}, "notes_on_the_results": {"notes": ["By their coarse meshes of k-points, the list's energies can be several meV off.", "The crystal's relaxation began in space group R-3m with 15 atoms in the primitive cell, and didn't keep that symmetry.", "The magnetic order is undecided, since the lowest states are too close to rank with confidence. One of them has opposed spins and no net moment, and the values are for another. The spins lie 9.2 Å or more apart and hardly couple, so they would be paramagnetic at all but the lowest temperatures.", "This is the lowest state found from five collinear starts. The list's distances and energies, per Cr, are from rougher runs with fewer k-points, on the structure relaxed from parallel spins. With the full k-points, and relaxed only where that promised a gain, the best other state lies 0.1 meV per Cr higher. In the rougher runs, an opposed order at +0.1 meV per Cr has a gap in r²SCAN+U+rVV10 that is 0.07 eV wider than parallel spins'. The list leaves out further states, from +0.3 up.", "The electrons with a U may settle in several states, and this is the lowest that a search found in this cell. The orbitals with a U have less symmetry than the starting structure, and the atoms were free to follow. A run that starts from free atoms' orbitals, with high parallel spins, ends instead in a metal. That lies 14 meV per atom above the lowest state that a search of the orbitals finds, with both on a starting guess that a learned potential had relaxed and DFT hadn't."]}}